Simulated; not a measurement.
{"formula": "BaRhAl2", "space_group": "Pnma", "property": "relaxed structure and formation energy", "method": {"name": "r²SCAN", "program": "dft", "known_error": "On alloys and other crystals with few anions or none in our tests, it missed measured formation enthalpies by 0.05 eV per atom and volumes by 1.5% on average. Its competing phases and elements may have used any of our builds. Put on one zero, their energies agreed within 0.13 meV per atom in nine of ten, but about one magnetic run in fifty ended in another state."}, "notes": ["The hull is built from a list of measured and predicted phases of these elements, in the same method. Most of those were relaxed by a learned potential and then loosely by DFT, which in a few left the potential's cell as it was.", "In our tests the cohesive energies of 22 transition metals missed by 0.4 eV per atom on average, and a compound carries its elements' errors in proportion.", "The states at the Fermi level are averaged over about 0.1 eV.", "A label such as Ba1 counts that element's sites, in the structure's order.", "The formation energy is relative to bcc Ba, fcc Rh and fcc Al."], "caution": "Some of these results are doubtful; see the notes after them.", "values": {"formation_energy_eV_per_atom": -0.581, "energy_above_hull_meV_per_atom": 133, "cohesive_energy_eV_per_atom": 4.25, "band_gap_eV": 0.0, "states_at_fermi_level_per_eV_per_atom": 0.65, "unenhanced_sommerfeld_coefficient_mJ_per_K2_per_mol_of_atoms": 1.53, "density_g_per_cm3": 5.37, "volume_Å3_per_atom": 22.75, "magnetic_order": "none", "dimensions_of_bonding": 3, "is_polar": false, "nearest_neighbours_Å": {"Rh–Al": 2.5, "Ba–Rh": 3.13}, "neighbours": {"Ba1": "2 Rh at 3.14 and 3.65 Å, 10 Al at 3.38 to 3.64 Å and 3 Ba (2 at 3.75 and 1 at 3.77 Å)", "Ba2": "3 Rh (2 at 3.13 and 1 at 3.52 Å), 8 Al at 3.39 to 3.67 Å and 3 Ba (2 at 3.75 and 1 at 3.77 Å)", "Rh1": "6 Al (2 at 2.62, 2 at 2.66 and 2 at 2.68 Å) and 2 Ba at 3.13 and 3.14 Å", "Rh2": "6 Al (2 at 2.50, 2 at 2.53 and 2 at 2.59 Å) and 3 Ba (1 at 3.13, 1 at 3.52 and 1 at 3.65 Å)", "Al1": "3 Rh (1 at 2.50, 1 at 2.53 and 1 at 2.62 Å), 3 Al (1 at 2.64, 1 at 2.68 and 1 at 2.69 Å) and 4 Ba at 3.38 to 3.64 Å", "Al2": "3 Rh (1 at 2.59, 1 at 2.66 and 1 at 2.68 Å), 2 Al at 2.68 and 2.74 Å and 5 Ba at 3.39 to 3.67 Å [2 more Al at 3.56 Å]"}, "lowest_mixture_of_other_formulas": [{"formula": "RhAl", "space_group": "Pm-3m", "share_of_atoms": 0.5, "formation_energy_eV_per_atom": -1.167, "structure_is_from": "the Materials Project"}, {"formula": "Ba4Al5", "space_group": "P6_3/mmc", "share_of_atoms": 0.45, "formation_energy_eV_per_atom": -0.292, "structure_is_from": "the Materials Project"}, {"formula": "Ba", "share_of_atoms": 0.05}], "energy_above_that_mixture_meV_per_atom": 133}, "structure": {"cell": {"a": 16.099, "b": 7.132, "c": 6.34}, "sites": [["Ba", "4c", 0.095, 0.25, 0.352], ["Ba", "4c", 0.3672, 0.25, 1.0084], ["Rh", "4c", 0.1954, 0.25, 0.7759], ["Rh", "4c", 0.4297, 0.25, 0.541], ["Al", "8d", 0.0595, 0.0652, 0.87], ["Al", "8d", 0.2065, 0.5578, 1.0125]], "relaxed_in": "r²SCAN", "before_relaxation": {"source": "a guess, made by putting other elements into a known structure and scaling its cell", "space_group": "Pnma", "cell": {"a": 16.004, "b": 7.86, "c": 5.754}, "sites": [["Ba", "4c", 0.1034, 0.25, 0.2474], ["Ba", "4c", 0.3618, 0.25, 0.9575], ["Rh", "4c", 0.186, 0.25, 0.7255], ["Rh", "4c", 0.429, 0.25, 0.4812], ["Al", "8d", 0.0394, 0.0547, 0.7535], ["Al", "8d", 0.2125, 0.551, 0.9579]]}}, "notes_on_the_results": {"notes": ["DFT reaches this structure both by itself and after a learned potential has taken the relaxation's first steps. No distortion of lower symmetry was looked for, except any that an order of spins or orbitals brings, so the crystal may be unstable against one.", "The crystal's relaxation moved far from the starting structure.", "Another structure of this formula, one built by analogy with a form of BaRhIn₂, in space group Cmcm, lies 72 meV per atom below the crystal. That structure has a formation energy of −0.653 eV per atom and 24.0 Å³ per atom, and is listed with 8 atoms in its primitive cell. On its own mesh of k-points, that structure's gap is zero in r²SCAN.", "No lower state came from starting with parallel or opposed spins. The first, coarse run had moments, which died in the relaxation."]}, "run_times": {"relaxation_and_ground_state": ["The learned potential PET-MAD, first guess at the structure, which DFT may not use (32 atoms): 15 s on 4 vCPUs (AMD EPYC).", "r²SCAN single point, 13 runs: from 20 s (32 atoms, 48 k-points, light settings) to 67 s (64 atoms, 32 k-points, spin-polarised, light settings) on 16 vCPUs, summing to 9.4 min.", "r²SCAN single point (32 atoms, 12 k-points, spin-polarised): 72 s on 4 vCPUs (Intel Xeon).", "r²SCAN relaxation, 3 runs (32 atoms): from 10 s (24 k-points, 2 steps) to 2.0 min (60 k-points, spin-polarised, 7 steps) on 16 vCPUs (Intel Xeon), summing to 2.7 min.", "r²SCAN single point with band energies (32 atoms, 60 k-points, bands at 84 k-points): 64 s on 16 vCPUs (Intel Xeon).", "Together these used 3.6 vCPU-hours."]}}